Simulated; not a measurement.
{"formula": "CaPdAuSn", "space_group": "F-43m", "property": "Bader charges", "method": {"name": "r²SCAN, with Bader's analysis of the density", "program": "our DFT code", "known_error": "In our tests on over 100 crystals, our DFT code's and VASP's mean charges of an element differed by 0.01 e in the median, and by about 0.3 e at most, in perchlorates, where our DFT code's match a calculation with all the electrons."}, "notes": ["A Bader charge is not an oxidation state: in a salt it's usually smaller, and in an alloy it also counts how the atoms share the space.", "Our own script averages the atoms' charges, and gives any maximum of the density on a bond between two like atoms of a non-metal or metalloid to those atoms.", "Electrons between the atoms, as in an electride, count as an atom's unless the density has a maximum there.", "The values leave out spin–orbit coupling."], "structure": {"cell": {"a": 6.86}, "sites": [["Ca", "4a", 0, 0, 0], ["Pd", "4c", 0.25, 0.25, 0.25], ["Au", "4d", 0.75, 0.75, 0.75], ["Sn", "4b", 0.5, 0.5, 0.5]], "relaxed_in": "r²SCAN", "starting_structure": "a calculated one from the Alexandria database"}, "values": {"mean_charges_e": {"Ca": 1.38, "Pd": -0.68, "Au": -0.95, "Sn": 0.25}, "mean_basin_volumes_Å3": {"Ca": 12.2, "Pd": 21.9, "Au": 24.9, "Sn": 21.7}}, "ground_state": {"method": "r²SCAN", "program": "our DFT code", "energy_above_hull_meV_per_atom": 119, "magnetic_order": "none"}, "run_times": {"this_property": ["Our DFT code, r²SCAN single point with Bader charges (4 atoms, 14×14×14 k-mesh): 18 s on 4 vCPUs (AMD EPYC)."]}}